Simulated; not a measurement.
{"material": "Pm-3m Ni₃Si(111) on P6₃/mmc Zn(0001)", "family": "joints between two conductors", "design": {"substrate": "Zn", "film": "Ni3Si", "fit": 1}, "method": "One abrupt interface between two stoichiometric slabs in vacuum, at 0 K, with the film strained to the substrate. Indices are on the axes of each space group's standard setting. Each crystal was relaxed beforehand in r²SCAN+rVV10 in VASP. The learned potential PET-MAD ranked its faces and endings, and with D3 chose the arrangement, and but for magnetic metals and some other magnets set the film's thinning and inner displacements and each slab's far face, which DFT holds as they are. r²SCAN+rVV10 in our DFT code (PAW, 480 eV, dipole correction) relaxed up to 6 Å on each side of the interface, and the same atoms of each slab alone, for up to three pairs of endings. The values are those of the pair with the highest work of separation less the cost of its two cuts, which is the potential's less what the bare slabs gain in DFT.", "check_against_measurements": {"summary": "The works were compared with published values for 30 pairs. The 6 pairs of solid elements, whose values rest on estimated surface energies, were 0.27 J/m² off (root mean square), but the 24 of a metal on a carbide, nitride or boride, mostly measured as liquid drops and then raised by 28% (the median by which the solid metals' calculated surface energies exceed their liquids' measured surface tensions), were 1.3 J/m² too high on average, and their differences hardly beat predicting none (1.15 against 1.26 J/m²). The work functions of 41 faces, nearly all of elements, were 0.31 eV off, and 0.11 eV too low on average. Works between other compounds, and the distance, are unchecked. About a fifth of the library was added after this comparison: most of its magnets, ordered alloys and semimetals, every crystal of over 24 atoms, and those with Pr, Nd or a noble gas.", "properties": {"work of separation": {"bar": "missed, with an error in a change of 1.18 J/m², against a bar of 0.45 and 1.44 for predicting no change", "least_change_taken_as_resolved": "1.45 J/m²"}, "contact potential": {"bar": "missed, with an error in a change of 0.41 eV, against a bar of 0.30 and 0.82 for predicting no change", "least_change_taken_as_resolved": "0.45 eV"}}}, "warnings": ["Nothing tests how far the two crystals would react in time, or whether this interface could be grown. Other faces, endings or oxygen contents can give very different values."], "substrate": {"formula": "Zn", "space_group": "P6_3/mmc", "lattice_lengths_A": [2.628, 2.628, 4.727], "face": "(0001)", "cells_in_the_ending": 1, "outer_planes_before_relaxing": "Zn, Zn at 2.4 Å", "bare_work_function_eV": 4.26}, "film": {"formula": "Ni3Si", "space_group": "Pm-3m", "lattice_lengths_A": [3.458, 3.458, 3.458], "face": "(111)", "cells_in_the_ending": 1, "outer_planes_before_relaxing": "Ni₃Si, Ni₃Si at 2.0 Å", "on_the_relaxed_bare_face": "each element's outermost atom lies at a depth of 0.0 Å for Si and 0.0 Å for Ni", "note": "The lattice lengths are the unstrained crystal's, and the bare levels the strained film's.", "bare_work_function_eV": 5.28}, "fit": "4 cells of Ni₃Si(111) on 13 of Zn(0001), with [01-1] along [7-5-20], in 77.7 Å² and 161 atoms; the film is strained by −3.1% and −3.1% in the plane and +2.1% along its normal", "values": {"work_of_separation_J_per_m2": 2.45, "shortest_distance_across_A": 2.37, "contact_potential_eV": 1.02}, "standard_errors": {}, "definitions": {"work_of_separation_J_per_m2": "The energy to part the interface into two relaxed slabs, with the film still strained.", "shortest_distance_across_A": "The shortest distance between an atom of the substrate and one of the film.", "contact_potential_eV": "The film's work function less the substrate's, on the bare faces that join."}, "search": ["the learned potential PET-MAD, with D3's dispersion, relaxed 32 placings, and has a work of separation of 2.87 J/m² for this one", "Zn ends, before relaxing and in one cell of its face, in Zn, Zn at 2.4 Å", "Ni₃Si ends, before relaxing and in one cell of its face, in Ni₃Si, Ni₃Si at 2.0 Å"], "other_endings": [], "bonding": "shortest distance across 2.37 Å (Ni–Zn, the film's atom first); contacts within 1.17 times their covalent radii and 0.7 Å of both atoms' shortest: Ni–Zn 38.6 per nm² at 2.37–2.78 Å, Si–Zn 7.7 per nm² at 2.54–2.72 Å", "structure": {"cell_A": [[-2.628, 9.103, 0.0], [-6.569, -6.827, 0.0], [0.0, 0.0, 34.56]], "symbols": "Zn Zn Zn Zn Zn Zn Zn Zn Zn Zn Zn Zn Zn Zn Zn Zn Zn Zn Zn Zn Zn Zn Zn Zn Zn Zn Zn Zn Zn Zn Zn Zn Zn Zn Zn Zn Zn Zn Zn Zn Zn Zn Zn Zn Zn Zn Zn Zn Zn Zn Zn Zn Zn Zn Zn Zn Zn Zn Zn Zn Zn Zn Zn Zn Zn Ni Ni Ni Si Ni Ni Ni Si Ni Ni Ni Si Ni Ni Ni Si Ni Ni Ni Si Ni Ni Ni Si Ni Ni Ni Si Ni Ni Ni Si Ni Ni Ni Si Ni Ni Ni Si Ni Ni Ni Si Ni Ni Ni Si Ni Ni Ni Si Ni Ni Ni Si Ni Ni Ni Si Ni Ni Ni Si Ni Ni Ni Si Ni Ni Ni Si Ni Ni Ni Si Ni Ni Ni Si Ni Ni Ni Si Ni Ni Ni Si Ni Ni Ni Si Ni Ni Ni Si", "substrate_atoms": 65, "positions_from_the_learned_potential_A": [[-3.95, -3.79, 6.54], [-5.26, -3.04, 8.92], [-3.94, -3.79, 11.22], [-5.26, -3.05, 13.43], [-4.19, -4.0, 15.72], [-5.26, -1.52, 6.54], [-6.57, -0.76, 8.92], [-5.26, -1.52, 11.22], [-6.55, -0.77, 13.44], [-5.19, -1.64, 15.7], [-6.58, 0.76, 6.54], [-7.89, 1.52, 8.92], [-6.57, 0.76, 11.22], [-7.88, 1.46, 13.44], [-6.24, 0.63, 15.73], [-2.64, -1.52, 6.54], [-3.95, -0.76, 8.92], [-2.63, -1.52, 11.22], [-3.93, -0.72, 13.55], [-2.65, -1.4, 15.75], [-3.95, 0.76, 6.54], [-5.26, 1.52, 8.92], [-3.94, 0.76, 11.22], [-5.23, 1.52, 13.47], [-3.67, 0.96, 15.73], [-5.26, 3.03, 6.54], [-6.57, 3.79, 8.92], [-5.26, 3.03, 11.22], [-6.57, 3.77, 13.47], [-5.24, 3.03, 15.74], [-1.32, 0.76, 6.54], [-2.63, 1.52, 8.92], [-1.31, 0.76, 11.22], [-2.57, 1.54, 13.44], [-1.18, 0.74, 15.74], [-2.64, 3.03, 6.54], [-3.95, 3.79, 8.92], [-2.63, 3.03, 11.22], [-3.95, 3.81, 13.47], [-2.66, 3.38, 15.73], [-3.95, 5.31, 6.54], [-5.26, 6.07, 8.92], [-3.94, 5.31, 11.22], [-5.29, 6.09, 13.44], [-4.22, 5.43, 15.72], [-7.89, 3.03, 6.54], [-6.57, -5.31, 8.92], [-7.88, 3.03, 11.22], [-6.53, -5.33, 13.55], [-7.82, 2.72, 15.71], [-6.58, -3.79, 6.54], [-1.32, 3.79, 8.92], [-6.57, -3.79, 11.22], [-1.31, 3.81, 13.44], [-6.68, -3.77, 15.71], [-7.89, -1.52, 6.54], [-2.63, 6.07, 8.92], [-7.88, -1.52, 11.22], [-2.65, 6.05, 13.55], [-7.79, -1.4, 15.71], [-2.64, 7.59, 6.54], [-1.32, -0.76, 8.92], [-2.63, 7.59, 11.22], [-1.31, -0.76, 13.44], [-2.69, 7.5, 15.74], [-2.59, -1.12, 28.01], [-2.94, 7.41, 28.01], [-0.96, 0.57, 28.01], [-7.86, 2.29, 28.02], [-6.55, 2.66, 25.99], [-6.22, -5.87, 25.98], [-8.19, 0.96, 25.98], [-1.29, -0.75, 26.03], [-2.6, 8.73, 23.97], [-6.87, 1.33, 23.97], [-4.24, 7.02, 23.97], [-1.95, 6.46, 23.97], [-2.6, -1.13, 21.94], [-2.94, 7.4, 21.94], [-0.96, 0.57, 21.94], [-7.86, 2.28, 21.99], [-6.57, 2.66, 19.99], [-6.2, -5.87, 19.92], [-8.2, 0.97, 19.92], [-1.29, -0.75, 19.82], [-2.62, 8.82, 17.78], [-6.93, 1.41, 17.86], [-4.16, 6.99, 17.78], [-1.94, 6.46, 18.03], [-7.19, 0.01, 28.01], [-4.91, -0.55, 28.01], [-5.56, 1.71, 28.01], [-3.26, 1.15, 28.02], [-1.95, 1.52, 25.99], [-4.24, 2.09, 25.98], [-3.59, -0.18, 25.98], [-5.89, 0.39, 26.03], [-4.57, 0.77, 23.97], [-2.27, 0.2, 23.97], [-6.21, -0.94, 23.97], [-3.92, -1.51, 23.97], [-7.2, 0.0, 21.93], [-4.91, -0.56, 21.93], [-5.57, 1.71, 21.97], [-3.25, 1.14, 21.99], [-1.94, 1.5, 19.92], [-4.23, 2.08, 20.0], [-3.59, -0.17, 19.92], [-5.92, 0.39, 19.86], [-4.66, 0.77, 17.89], [-2.35, 0.14, 17.78], [-6.3, -0.91, 17.75], [-3.92, -1.5, 18.03], [-3.91, 3.43, 28.01], [-1.62, 2.86, 28.01], [-2.28, 5.12, 28.01], [-6.55, -2.26, 28.02], [-5.23, -1.89, 25.99], [-7.53, -1.32, 25.98], [-6.88, -3.6, 25.98], [-2.6, 3.8, 26.03], [-1.29, 4.18, 23.97], [-5.56, -3.22, 23.97], [-2.93, 2.47, 23.97], [-0.63, 1.91, 23.97], [-3.91, 3.42, 21.97], [-1.62, 2.85, 21.93], [-2.27, 5.12, 21.93], [-6.54, -2.27, 21.96], [-5.25, -1.87, 19.89], [-7.54, -1.34, 19.89], [-6.85, -3.59, 19.9], [-2.59, 3.78, 19.86], [-1.27, 4.09, 17.75], [-5.49, -3.15, 17.75], [-2.97, 2.39, 17.86], [-0.63, 1.9, 18.03], [-5.88, -4.54, 28.01], [-6.22, 4.0, 28.01], [-4.25, -2.84, 28.01], [-4.58, 5.7, 28.02], [-3.26, 6.07, 25.99], [-2.93, -2.46, 25.98], [-4.91, 4.37, 25.98], [-4.57, -4.16, 26.03], [-5.89, 5.32, 23.97], [-3.59, 4.75, 23.97], [-7.53, 3.61, 23.97], [-5.23, 3.04, 23.97], [-5.88, -4.54, 21.93], [-6.22, 4.0, 21.97], [-4.25, -2.83, 21.93], [-4.57, 5.71, 21.99], [-3.27, 6.08, 19.93], [-2.92, -2.45, 19.91], [-4.89, 4.39, 19.99], [-4.56, -4.14, 19.85], [-5.79, 5.33, 17.85], [-3.54, 4.68, 17.89], [-7.48, 3.69, 17.87], [-5.23, 3.05, 18.19]], "relaxed_positions_A": [[-3.95, -3.79, 6.54], [-5.26, -3.04, 8.92], [-3.94, -3.79, 11.22], [-5.28, -3.04, 13.44], [-4.1, -3.92, 15.73], [-5.26, -1.52, 6.54], [-6.57, -0.76, 8.92], [-5.26, -1.52, 11.22], [-6.57, -0.76, 13.44], [-5.21, -1.58, 15.7], [-6.58, 0.76, 6.54], [-7.89, 1.52, 8.92], [-6.57, 0.76, 11.22], [-7.89, 1.49, 13.44], [-6.38, 0.67, 15.73], [-2.64, -1.52, 6.54], [-3.95, -0.76, 8.92], [-2.63, -1.52, 11.22], [-3.95, -0.74, 13.52], [-2.64, -1.45, 15.71], [-3.95, 0.76, 6.54], [-5.26, 1.52, 8.92], [-3.94, 0.76, 11.22], [-5.25, 1.52, 13.47], [-3.77, 0.87, 15.71], [-5.26, 3.03, 6.54], [-6.57, 3.79, 8.92], [-5.26, 3.03, 11.22], [-6.59, 3.79, 13.47], [-5.24, 3.04, 15.69], [-1.32, 0.76, 6.54], [-2.63, 1.52, 8.92], [-1.31, 0.76, 11.22], [-2.62, 1.54, 13.45], [-1.23, 0.75, 15.71], [-2.64, 3.03, 6.54], [-3.95, 3.79, 8.92], [-2.63, 3.03, 11.22], [-3.95, 3.81, 13.46], [-2.64, 3.24, 15.73], [-3.95, 5.31, 6.54], [-5.26, 6.07, 8.92], [-3.94, 5.31, 11.22], [-5.29, 6.07, 13.45], [-4.11, 5.39, 15.71], [-7.89, 3.03, 6.54], [-6.57, -5.31, 8.92], [-7.88, 3.03, 11.22], [-6.57, -5.31, 13.51], [-7.85, 2.84, 15.71], [-6.58, -3.79, 6.54], [-1.32, 3.79, 8.92], [-6.57, -3.79, 11.22], [-1.33, 3.81, 13.44], [-6.63, -3.79, 15.68], [-7.89, -1.52, 6.54], [-2.63, 6.07, 8.92], [-7.88, -1.52, 11.22], [-2.65, 6.07, 13.51], [-7.83, -1.46, 15.69], [-2.64, 7.59, 6.54], [-1.32, -0.76, 8.92], [-2.63, 7.59, 11.22], [-1.32, -0.76, 13.44], [-2.66, 7.53, 15.7], [-2.6, -1.13, 28.08], [-2.95, 7.41, 28.08], [-0.97, 0.57, 28.08], [-7.87, 2.28, 28.09], [-6.55, 2.65, 26.06], [-6.22, -5.88, 26.06], [-8.2, 0.95, 26.05], [-1.3, -0.76, 26.1], [-2.61, 8.72, 24.04], [-6.88, 1.33, 24.04], [-4.25, 7.02, 24.05], [-1.95, 6.45, 24.04], [-2.61, -1.13, 21.99], [-2.95, 7.4, 21.99], [-0.96, 0.57, 21.99], [-7.87, 2.28, 22.06], [-6.57, 2.66, 20.04], [-6.22, -5.89, 19.96], [-8.21, 0.97, 19.98], [-1.29, -0.76, 19.87], [-2.62, 8.82, 17.79], [-6.93, 1.42, 17.91], [-4.16, 6.98, 17.79], [-1.95, 6.47, 18.09], [-7.2, 0.01, 28.08], [-4.92, -0.56, 28.08], [-5.57, 1.7, 28.08], [-3.27, 1.14, 28.09], [-1.96, 1.52, 26.06], [-4.25, 2.09, 26.06], [-3.6, -0.19, 26.05], [-5.9, 0.38, 26.1], [-4.58, 0.76, 24.04], [-2.28, 0.19, 24.04], [-6.22, -0.95, 24.05], [-3.92, -1.52, 24.04], [-7.21, -0.0, 21.98], [-4.92, -0.56, 21.98], [-5.57, 1.71, 22.02], [-3.26, 1.14, 22.06], [-1.95, 1.5, 19.97], [-4.24, 2.07, 20.04], [-3.59, -0.18, 19.96], [-5.92, 0.38, 19.93], [-4.67, 0.75, 17.93], [-2.36, 0.13, 17.79], [-6.33, -0.91, 17.77], [-3.91, -1.52, 18.09], [-3.92, 3.42, 28.08], [-1.63, 2.85, 28.08], [-2.28, 5.12, 28.08], [-6.55, -2.27, 28.09], [-5.24, -1.9, 26.06], [-7.54, -1.33, 26.06], [-6.88, -3.6, 26.05], [-2.61, 3.8, 26.1], [-1.3, 4.17, 24.04], [-5.57, -3.22, 24.04], [-2.94, 2.47, 24.05], [-0.64, 1.9, 24.04], [-3.92, 3.41, 22.02], [-1.62, 2.85, 21.98], [-2.28, 5.12, 21.98], [-6.55, -2.27, 22.04], [-5.25, -1.88, 19.93], [-7.54, -1.35, 19.94], [-6.86, -3.59, 19.93], [-2.59, 3.77, 19.93], [-1.27, 4.07, 17.77], [-5.49, -3.14, 17.77], [-2.99, 2.38, 17.91], [-0.64, 1.89, 18.08], [-5.89, -4.54, 28.08], [-6.23, 3.99, 28.08], [-4.25, -2.85, 28.08], [-4.58, 5.69, 28.09], [-3.27, 6.07, 26.06], [-2.94, -2.46, 26.06], [-4.91, 4.36, 26.05], [-4.58, -4.17, 26.1], [-5.9, 5.31, 24.04], [-3.59, 4.74, 24.04], [-7.54, 3.6, 24.05], [-5.24, 3.04, 24.04], [-5.89, -4.54, 21.98], [-6.22, 4.0, 22.02], [-4.26, -2.83, 21.98], [-4.58, 5.7, 22.06], [-3.28, 6.07, 19.96], [-2.91, -2.45, 19.97], [-4.89, 4.38, 20.04], [-4.56, -4.14, 19.93], [-5.79, 5.32, 17.91], [-3.54, 4.67, 17.93], [-7.5, 3.7, 17.93], [-5.23, 3.04, 18.23]], "largest_force_eV_per_A": 0.016}, "run_times": ["structure search with the learned potential PET-MAD and D3 (161 atoms): 288 s on 16 vCPUs (AMD EPYC).", "r²SCAN+rVV10 relaxation of a slab in our DFT code, 3 runs (65 to 161 atoms): 20 to 334 s each on 16 vCPUs (AMD EPYC, Intel Xeon).", "r²SCAN+rVV10 single point of a slab in our DFT code, 3 runs (65 to 161 atoms): 52 to 383 s each on 16 vCPUs (AMD EPYC)."]}